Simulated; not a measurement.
{"formula": "Ge3N4", "space_group": "Fd-3m", "property": "point defect", "of": {"defect": "Nd on Ge's site", "site": ["Ge", "8a", 0.125, 0.125, 0.125]}, "method": {"name": "HSE06 supercell at one k-point, with the atoms held where r²SCAN left them after a search in PBEsol, and corrected for its size, with the 4f electrons of Nd held in the core, as many as Nd³⁺ has", "program": "VASP 6.6.1, with our DFT code for the band gap and the permittivities, and pydefect 0.10.1 for the correction", "known_error": "This sort of defect wasn't checked systematically, but donors' levels deeper than 0.1 eV were 0.3 eV from measured ones on average, and anion vacancies' 0.5 eV; any level at which the 4f shell of Nd gains or loses an electron is missing, and so is any charge that needs one."}, "notes": ["VASP then ran HSE06 on six of the defect's structures and on the perfect cell, with the atoms held. Those are the states that were stable in r²SCAN or might become so, and the hybrid hasn't tested any other charge. The valence-band top is the perfect cell's highest level, moved by r²SCAN's step from its k-point to the true top, and the gap of 3.4 eV is HSE06's by our DFT code.", "The 4f electrons of Nd are held in the core, so any band edge, level or trapping that they would bring is left out.", "This Nd has no valence electron left to give once the defect's charge is −1, so at +3 the further holes are on the host's atoms, some of which may have formed a new bond. Only the nearest neighbours are listed, so longer bonds may be left out.", "The remaining notes are on the crystal's structure and ground state.", "The gap in r²SCAN is typically 20 to 30% too narrow, by our tests."], "caution": "Some of these results are doubtful; see the notes after them.", "structure": {"origin_choice": 2, "cell": {"a": 8.215}, "sites": [["Ge", "8a", 0.125, 0.125, 0.125], ["Ge", "16d", 0.5, 0.5, 0.5], ["N", "32e", 0.2581, 0.2581, 0.2581]], "relaxed_in": "r²SCAN", "starting_structure": "a calculated one from the Materials Project"}, "values": {"host_band_gap_eV": 3.44, "stable_charges": [3, -1], "transition_levels": [{"charges": "+3/-1", "above_valence_band_eV": 0.85, "below_conduction_band_eV": 2.59}]}, "ground_state": {"method": "r²SCAN", "program": "our DFT code", "energy_above_hull_meV_per_atom": 108, "magnetic_order": "none"}, "notes_on_the_results": {"notes": ["Charges from +3 to −1 were calculated, in a supercell of 84 atoms whose images lie 10.1 Å apart. There, at one mean-value k-point, away from Γ, VASP relaxed 15 defect structures with PBEsol, and then, with r²SCAN, the best at each charge that the defect held. A relaxation stops, often at its first step in the second functional, once it is predicted to gain under 4 meV more in the first or 8 meV in the second, and that gain is counted. One that runs out of steps may have up to 50 meV left. The size correction (after Kumagai and Oba) uses a static permittivity of 14.8. Of two sites it is on the one that is lowest at a charge of −1, by 1.96 eV in PBEsol. Its other charges were started only there, and on another site its levels may differ.", "As the Fermi level rises through the gap, the defect's charge goes from +3 to −1. (+3/−1) lies 0.85 eV above the valence-band top and 2.59 eV below the conduction-band bottom. It takes more than one electron at once (negative U), and there the charge +2 lies 0.87 eV higher, +1 lies 1.48 eV higher and 0 lies 0.46 eV higher.", "Counting from the valence-band top, the study from r²SCAN's energies, in the same gap, has (+3/−1) at 0.85 eV.", "At a charge of −1, it has 4 N at 2.19 Å, where Ge had 4 N at 1.89 Å. At a charge of +3, it has 4 N at 2.24 to 2.66 Å, where Ge had 4 N at 1.89 Å, and lies 0.5 Å off the site, and one N atom has moved 1.7 Å away from the defect's site.", "HSE06 often makes so wide a gap too narrow, by a few tenths of an eV or, in the widest, by over 2 eV, so levels may lie further from one edge or both than is given, and one just inside the true gap may be missed.", "The remaining notes are on the crystal's structure and ground state.", "The crystal lies 108 meV per atom above another structure of this formula, one from the Materials Project in space group P31c."]}, "run_times": {"this_property": ["Our DFT code, r²SCAN single point (14 atoms, 4×4×4 k-mesh): 5 s on 4 vCPUs (AMD EPYC).", "Our DFT code, HSE06 single point with band energies (14 atoms, 4×4×4 k-mesh, bands at 1 k-point): 16 s on 16 vCPUs (AMD EPYC).", "Our DFT code, r²SCAN single point with band energies (14 atoms, 5×5×5 k-mesh, bands at 4 k-points): 6 s on 4 vCPUs (AMD EPYC).", "Our DFT code, r²SCAN DFPT Γ-point phonons, permittivity and Born charges with their ground state (14 atoms, 5×5×5 k-mesh, further k-points of its own for the field's response): 42 s on 4 vCPUs (AMD EPYC 9R45).", "pydefect, finite-size charge corrections, 24 runs: 1 to 3 s each on 4 vCPUs, summing to 53 s.", "Its runs, timed or not, include those on the perfect crystal, and the semilocal search for the defect's structures."]}}